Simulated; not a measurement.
{"formula": "CaRh6GeAs3", "space_group": "P-6m2", "property": "relaxed structure and formation energy", "method": {"name": "r²SCAN", "program": "dft", "known_error": "On compounds other than oxides and halides in our tests, it missed measured formation enthalpies by 0.06 eV per atom and volumes by 1.6% on average. Its competing phases and elements may have used any of our builds. Put on one zero, their energies agreed within 0.13 meV per atom in nine of ten, but about one magnetic run in fifty ended in another state."}, "notes": ["A learned potential took the relaxation's first steps, and DFT finished it. No distortion of lower symmetry was looked for, except any that an order of spins or orbitals brings, so the crystal may be unstable against one.", "The hull is built from a list of measured and predicted phases of these elements, in the same method. Most of those were relaxed by a learned potential and then loosely by DFT, which in a few left the potential's cell as it was.", "In our tests the cohesive energies of 22 transition metals missed by 0.4 eV per atom on average, and a compound carries its elements' errors in proportion.", "The states at the Fermi level are averaged over about 0.1 eV.", "A label such as Rh1 counts that element's sites, in the structure's order.", "Our list of phases has no other structure of this formula, so none was compared."], "values": {"formation_energy_eV_per_atom": -0.735, "energy_above_hull_meV_per_atom": 0, "cohesive_energy_eV_per_atom": 5.03, "band_gap_eV": 0.0, "states_at_fermi_level_per_eV_per_atom": 0.44, "unenhanced_sommerfeld_coefficient_mJ_per_K2_per_mol_of_atoms": 1.05, "density_g_per_cm3": 9.32, "volume_Å3_per_atom": 15.46, "magnetic_order": "none", "dimensions_of_bonding": 3, "is_polar": false, "nearest_neighbours_Å": {"Rh–As": 2.43, "Rh–Ge": 2.51, "Ca–As": 3.02}, "neighbours": {"Ca": "6 As at 3.02 Å and 6 Rh at 3.13 Å [CaAs₆ trigonal prism]", "Rh1": "1 Ge at 2.53 Å, 4 As at 2.56 Å and 6 Rh (2 at 2.83 and 4 at 2.92 Å)", "Rh2": "2 As at 2.43 Å, 2 Ge at 2.51 Å, 6 Rh (2 at 2.88 and 4 at 2.92 Å) and 2 Ca at 3.13 Å", "Ge": "9 Rh (6 at 2.51 and 3 at 2.53 Å) [tricapped trigonal prism]", "As": "6 Rh (2 at 2.43 and 4 at 2.56 Å) and 2 Ca at 3.02 Å"}, "shortest_distances_of_other_pairs_Å": {"Ca–Ca": 3.77, "Ge–Ge": 3.77}, "lowest_mixture_of_other_formulas": [{"formula": "Ca5Rh19As12", "space_group": "P-62m", "share_of_atoms": 0.561, "formation_energy_eV_per_atom": -0.804, "structure_is_by_analogy": true}, {"formula": "Rh2GeAs", "space_group": "Pmc2_1", "share_of_atoms": 0.156, "formation_energy_eV_per_atom": -0.599, "structure_is_from": "OQMD"}, {"formula": "CaRh6Ge4", "space_group": "P-6m2", "share_of_atoms": 0.143, "formation_energy_eV_per_atom": -0.705, "structure_is_from": "OQMD"}, {"formula": "Rh2As", "space_group": "Fm-3m", "share_of_atoms": 0.14, "formation_energy_eV_per_atom": -0.525, "structure_is_from": "the Materials Project"}], "energy_above_that_mixture_meV_per_atom": -16}, "structure": {"cell": {"a": 7.217, "c": 3.77}, "sites": [["Ca", "1a", 0, 0, 0], ["Rh", "3j", 0.536, 0.464, 0], ["Rh", "3k", 0.2002, 0.7998, 0.5], ["Ge", "1c", "1/3", "2/3", 0], ["As", "3k", 0.8114, 0.1886, 0.5]], "relaxed_in": "r²SCAN", "before_relaxation": {"source": "a guess, made by putting other elements into another crystal's structure, and relaxing or resizing it with learned potentials", "space_group": "P-6m2", "cell": {"a": 7.204, "c": 3.768}, "sites": [["Ca", "1a", 0, 0, 0], ["Rh", "3j", 0.535, 0.465, 0], ["Rh", "3k", 0.1988, 0.8012, 0.5], ["Ge", "1c", "1/3", "2/3", 0], ["As", "3k", 0.8115, 0.1885, 0.5]]}}, "notes_on_the_results": {"notes": ["Through its 6 As, Ca shares faces with 2 Ca, edges with 12 Rh, and corners with 12 Rh. Through its 4 As, Rh1 shares edges with 2 Ca and 4 Rh, and corners with 4 Ca and 12 Rh (Rh–As–Rh 72 to 134°). Through its 2 As, Rh2 shares edges with 2 Ca, and corners with 10 Rh (Rh–As–Rh 72 to 132°). That count leaves out Ge.", "The formation energy is relative to fcc Ca, fcc Rh, diamond Ge and black As (not its usual form).", "The relaxed crystal is itself among the listed phases, one built by analogy with a form of CaRh₆SiAs₃.", "No lower state came from starting with parallel spins."]}, "run_times": {"relaxation_and_ground_state": ["The learned potential PET-MAD, first guess at the structure, which DFT may not use (11 atoms): 9 s on 4 vCPUs (AMD EPYC).", "r²SCAN single point, 5 runs (11 atoms): from 8 s (250 k-points, light settings) to 23 s (96 k-points, spin-polarised) on 4 vCPUs (AMD EPYC), summing to 84 s.", "r²SCAN relaxation (11 atoms, 250 k-points, 5 steps): 27 s on 4 vCPUs (AMD EPYC).", "r²SCAN single point with band energies (11 atoms, 396 k-points, bands at 128 k-points): 14 s on 16 vCPUs (AMD EPYC).", "Together these used 12 vCPU-minutes."]}}